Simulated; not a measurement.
{"formula": "CaZnF5", "space_group": "C2/c", "property": "dielectric response", "method": {"name": "PBEsol perturbation theory, at 0 K", "program": "dft", "known_error": "In our tests of PBEsol on magnetic insulators, nearly all with a U, the electronic permittivity was typically 17% above the measured one (17 crystals, whose mean errors ran from 5 to 40%), and the static one typically 15% off, mostly too high, and at worst by about 43% (19, many measured at room temperature)."}, "notes": ["HSE06, or a U, can also open a gap in a crystal that is really a metal, and an insulator's response then doesn't apply to it.", "The remaining notes are on the crystal's structure and ground state.", "Without a U, r²SCAN can turn an insulating oxide or halide with moments into a metal.", "r²SCAN can give a metal moments that are too large, or that the real one lacks, and can choose the wrong order."], "caution": "Some of these results are doubtful; see the notes after them.", "structure": {"cell": {"a": 8.982, "b": 6.369, "c": 7.718, "beta": 115.49}, "sites": [["Ca", "4e", 0, 0.4502, 0.25], ["Zn", "4a", 0, 0, 0], ["F", "4e", 0, 0.08, 0.25], ["F", "8f", 0.0077, 0.3019, 0.9714], ["F", "8f", 0.2267, 0.0138, 0.6157]], "relaxed_in": "r²SCAN", "starting_structure": "a calculated one from the Alexandria database"}, "values": {"static_permittivity": null, "electronic_permittivity": null, "ionic_permittivity": null, "refractive_index": null, "principal_refractive_indices": null, "birefringence": null, "reflectance_below_the_gap": null, "electronic_polarisability_Å3_per_formula_unit": null, "static_permittivity_tensor": null, "electronic_permittivity_tensor": null, "born_charges_e": null, "infrared_active_frequencies_cm-1": null, "permittivity_that_each_adds": null, "other_optical_frequencies_cm-1": null, "highest_polar_longitudinal_frequency_cm-1": null}, "ground_state": {"method": "r²SCAN", "program": "dft", "energy_above_hull_meV_per_atom": 67, "magnetic_order": "ferromagnetic", "kind_of_order_is_decided_in_this_method": false}, "notes_on_the_results": {"notes": ["No permittivity is given. In r²SCAN the gap is under 0.3 eV, so the crystal was relaxed again in PBEsol. These results are for that crystal, and the structure that is given is the one from which it began. The new cell is 0.1% larger. In PBEsol the crystal has no gap, so it screens a steady field completely.", "The crystal has no gap in r²SCAN, and a separate run found one of 0.73 eV in HSE06.", "The remaining notes are on the crystal's structure and ground state.", "The magnetic order is undecided, since the lowest states are too close to rank with confidence."]}, "run_times": {"this_property": ["PBEsol single point (14 atoms, 48 k-points, spin-polarised): 11 s on 4 vCPUs (Intel Xeon).", "PBEsol single point (14 atoms, 432 k-points, spin-polarised): 20 s on 16 vCPUs (Intel Xeon).", "PBEsol relaxation (14 atoms, 245 k-points, spin-polarised, 5 steps): 8 s on 16 vCPUs (AMD EPYC).", "PBEsol single point with band energies, 4 runs (14 atoms, 432 k-points, spin-polarised): from 9 s (bands at 34 k-points) to 22 s (bands at 33 k-points) on 16 vCPUs, summing to 70 s.", "Together these used 27 vCPU-minutes."]}}